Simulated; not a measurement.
{"formula": "RuAsSe", "space_group": "P2_1/c", "property": "band gap", "method": {"name": "HSE06, without phonons or spin–orbit coupling, but for the values that name the coupling", "program": "dft"}, "notes": ["HSE06's band edges were sought on its k-mesh, at points where the ground state's bands lie at or near their edges, and where its own levels pointed to a narrower gap. So a place that symmetry doesn't fix is usually taken from those bands, and is only rough.", "Coordinates of k are in the reciprocal axes of the conventional cell."], "caution": "The crystal's structure or ground state is in some doubt; see the notes after the results.", "values": {"band_gap_eV": 1.23, "gap_type": "indirect", "valence_top_at": "zone-boundary point k = (0.5, 0, 0)", "conduction_bottom_at": "Γ", "least_direct_gap_eV": 1.59, "least_direct_gap_at": "near k = (0.42, 0, −0.12)", "band_gap_with_spin_orbit_eV": 1.23}, "structure": {"cell": {"a": 6.104, "b": 6.087, "c": 6.173, "beta": 112.47}, "sites": [["Ru", "4e", 0.225, 0.0022, 0.2064], ["As", "4e", 0.3549, 0.1316, 0.6218], ["Se", "4e", 0.1599, 0.6274, 0.3136]], "relaxed_in": "r²SCAN", "starting_structure": "a calculated one from the Materials Project"}, "ground_state": {"method": "r²SCAN", "program": "dft", "energy_above_hull_meV_per_atom": 60, "band_gap_eV": 0.72, "magnetic_order": "none"}, "notes_on_the_results": {"notes": ["Spin–orbit coupling doesn't change the gap in r²SCAN on this structure, and so is taken not to change HSE06's.", "The remaining notes are on the crystal's structure and ground state.", "The crystal lies 60 meV per atom above another structure of this formula, one from our own calculations in space group P2_1/c too but with its atoms arranged differently."], "on_the_method": {"known_error": "In our tests on 13 compounds of Ru, Rh or Os without moments, to which it gave under 2.3 eV, HSE06's gap was always wider than the measured one, by 0.35 eV on average."}}, "run_times": {"this_property": ["HSE06 single point with band energies (12 atoms, 72 k-points, bands at 7 k-points): 40 s on 16 vCPUs (AMD EPYC).", "r²SCAN+SOC single point with band energies (12 atoms, 72 k-points, with a search for the band edges over many further k-points): 22 s on 16 vCPUs (AMD EPYC).", "Together these used 17 vCPU-minutes.", "Of these, the runs added for a study of the band edges with spin–orbit coupling (methods run: r²SCAN+SOC) used 5.9 vCPU-minutes.", "A calculation may also rest on runs that weren't added for it."]}}